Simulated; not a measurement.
{"formula": "La2Pd2Ga", "space_group": "P4/mbm", "property": "plasma frequency and Fermi velocity", "method": {"name": "r²SCAN", "program": "The DFT code and BoltzTraP2 26.3.1", "known_error": "In our tests on 28 metals, its plasma frequencies missed the measured ones by 13% in the median and were mostly too high, most of all in the magnets Fe and FeSn, at 1.7 and 2.6 times the measured."}, "notes": ["BoltzTraP2 interpolated the bands from 588 irreducible k-points. The sums over the Fermi surface are at 300 K, without spin–orbit coupling. The plasma frequency is Drude's, unscreened. All electrons are taken to have one mean free path λ, which isn't calculated. Correlations that make electrons heavier are left out."], "structure": {"cell": {"a": 7.73, "c": 3.97}, "sites": [["La", "4g", 0.1811, 0.6811, 0], ["Pd", "4h", 0.372, 0.872, 0.5], ["Ga", "2b", 0, 0, 0.5]], "relaxed_in": "r²SCAN", "starting_structure": "a calculated one from the Alexandria database"}, "values": {"plasma_frequency_eV": 3.57, "rms_fermi_velocity_1e5_m_per_s": 4.26, "resistivity_times_mean_free_path_1e-16_ohm_m2": 17.8, "lowest_plasma_frequency_eV": 3.43, "highest_plasma_frequency_eV": 3.84, "resistivity_times_mean_free_path_along_best_axis_1e-16_ohm_m2": 16.6, "resistivity_times_mean_free_path_along_worst_axis_1e-16_ohm_m2": 18.4}, "ground_state": {"method": "r²SCAN", "program": "dft", "energy_above_hull_meV_per_atom": 44, "magnetic_order": "none"}, "notes_on_the_results": {"notes": ["The plasma frequency is 3.43 eV in the ab plane and 3.84 along c, with a root mean square of 3.57. On their own k-mesh, these sums have 0.64 states per eV and atom at the Fermi level.", "The resistivity times λ is 18.4 × 10⁻¹⁶ Ω m² in the ab plane and 16.6 along c, with a harmonic mean of 17.8.", "The remaining notes are on the crystal's structure and ground state.", "Another structure of this formula, one from Alexandria in space group Immm, lies 19 meV per atom below the crystal."]}, "run_times": {"this_property": ["r²SCAN single point with band energies (10 atoms, 180 k-points, bands at 42 k-points): 37 s on 4 vCPUs (Intel Xeon).", "r²SCAN single point with band energies, 6 runs (10 atoms, 180 k-points): from 16 s (bands at 588 k-points) to 26 s (bands at 320 k-points) on 16 vCPUs, summing to 2.1 min.", "BoltzTraP2, band interpolation and Boltzmann transport, 4 runs (10 atoms, 8 bands): from 4 s (42 irreducible k-points) to 7 s (588 irreducible k-points) on 4 vCPUs (AMD EPYC), summing to 20 s.", "Together these used 37 vCPU-minutes."]}}